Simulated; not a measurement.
{"formula": "C7H5I2O2Re", "space_group": "C2/m", "property": "band gap", "method": {"name": "HSE06, without phonons or spin–orbit coupling, but for the values that name the coupling", "program": "dft", "known_error": ""}, "notes": ["HSE06's band edges were sought on its k-mesh, at points where the ground state's bands lie at or near their edges, and where its own levels pointed to a narrower gap. So a place that symmetry doesn't fix is usually taken from those bands, and is only rough.", "The change that spin–orbit coupling makes to the gap is from HSE06 made self-consistent with it.", "Coordinates of k are in the reciprocal axes of the conventional cell."], "structure": {"cell": {"a": 13.172, "b": 9.069, "c": 9.122, "beta": 108.4}, "sites": [["Re", "4i", 0.2331, 0, 0.243], ["H", "4i", 0.4194, 0, 0.1111], ["H", "8j", 0.1009, 0.2594, 0.7297], ["H", "8j", 0.1397, 0.3503, 0.4711], ["C", "4i", 0.405, 0, 0.2212], ["C", "8j", 0.1064, 0.3722, 0.695], ["C", "8j", 0.1279, 0.4204, 0.5599], ["C", "8j", 0.1381, 0.1675, 0.185], ["O", "8j", 0.0867, 0.2724, 0.1568], ["I", "4i", 0.129, 0, 0.4677], ["I", "4i", 0.1839, 0, 0.9226]], "relaxed_in": "r²SCAN+rVV10", "starting_structure": "a measured one from the Crystallography Open Database"}, "values": {"band_gap_eV": 2.88, "gap_type": "indirect", "valence_top_at": "zone-boundary point k = (1, 0, 0)", "conduction_bottom_at": "near k = (0.67, 0, 0.33)", "least_direct_gap_eV": 2.95, "least_direct_gap_at": "near k = (0.68, 0, 0.1)", "band_gap_with_spin_orbit_eV": 2.78, "least_direct_gap_with_spin_orbit_eV": 2.84}, "ground_state": {"method": "r²SCAN+rVV10", "program": "dft", "energy_above_hull_meV_per_atom": 209, "band_gap_eV": 2.12, "band_gap_with_spin_orbit_eV": 2.04, "magnetic_order": "none"}, "notes_on_the_results": {"notes": ["At their nearest, the two edges' k-points lie 0.25 Å⁻¹ apart."]}, "run_times": {"this_property": ["HSE06 single point with band energies, 2 runs (34 atoms): 32 s (9 k-points, bands at 3 k-points) and 52 s (18 k-points, bands at 8 k-points) on 16 vCPUs (Intel Xeon).", "HSE06+SOC single point with band energies (34 atoms, 9 k-points, bands at 3 k-points): 2.4 min on 32 vCPUs (Intel Xeon).", "Together these used 98 vCPU-minutes."]}}